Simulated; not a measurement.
{"material": "amorphous SiO₂/largely crystalline HfO₂ with an oxide layer of 75% Tm and 25% In", "family": "dipole layers between amorphous silica and largely crystalline hafnia", "design": {"dopant": "Tm", "codopant": "In", "share": 25}, "added_cations_1e14_per_cm2": {"In": 1.81, "Tm": 5.44}, "method": "Learned potentials made this structure. NEP89 quenched the two films, and PET-MAD relaxed them, and then, with every mass set to 25 u, melted the middle of the stack at 5000 K, held it at 3200 K for 4.5 ps, cooled it to 1400 K in 9 ps and then to 100 K, and relaxed it. r²SCAN in our DFT code at 500 eV (PAW, Γ point, dipole correction) then relaxed it for up to 12 steps, towards 0.12 eV/Å. Atoms tagged 0 stayed where the potentials put them, and those tagged 2 moved as one body. The undoped stacks' and crystalline oxides' values were calculated beforehand in our DFT code, with the same PAW files. A threshold shift is the vacuum step of a blank, which is the same stack with a layer of HfO₂, less this stack's. The learned potential is poor for open 4f shells, so it melted Lu in place of Tm, and only the DFT relaxation tells the two apart. There Tm is trivalent, with its 4f electrons held in the core, so their levels are left out of the gap.", "check_against_measurements": "This method missed its check: for six elements, differences between mean shifts were 0.32 V off, where 0.25 was allowed and predicting no change gives 0.44. That supports a large change's direction, and not its size. The other quantities are unchecked. No measured shift was compared for In. No measured shift was compared for Tm.", "limits": "There is no silicon channel, gate metal or fixed charge, and the layer was put at the interface by hand. The potentials have no explicit long-range electrostatics. PET-MAD's energies favour large dipoles more than r²SCAN's do, so it probably exaggerates differences between layers. The slab's free faces can set its gap. The melt's height is fixed by an assumed volume for each oxide, which the added thickness mostly repeats.", "note": "This is one small glass. Its step scatters from glass to glass by 0.6 to 1.2 V, depending on the layer, so only the mean of many is a prediction. A state's shares are as our DFT code divides it among the atoms, and another division would give other shares.", "caution": "Some of these results are doubtful; see the notes after them.", "zero_of_the_shifts": "The blank only adds HfO₂ to HfO₂, which should shift nothing, yet its vacuum step lies 0.26 ± 0.05 V from that of the stack with no layer, for an unknown cause. So the zero of these shifts is unsure by about that much, and those from the blank were mostly more negative than the measured ones. This layer's mean shift is negative from the blank and positive from the stack with no layer, so the calculation doesn't show which way it moves a threshold.", "threshold_shift_of_all_cells_V": {"mean": -0.171, "standard_error": 0.075, "cells": 128, "mean_from_the_stack_with_no_layer": 0.094}, "r2SCAN": {"vacuum_step_hafnia_less_silica_eV": -1.277, "slab_gap_eV": 4.239, "highest_filled_state_shares": {"O": 0.95, "Si": 0.0, "Hf": 0.03, "Tm": 0.01, "In": 0.0}, "lowest_empty_state_shares": {"O": 0.59, "Si": 0.03, "Hf": 0.13, "Tm": 0.08, "In": 0.17}, "threshold_shift_V": -0.018, "largest_force_left_eV_per_angstrom": 0.118, "dopants": {"In": {"effective_coordination_number": 4.61, "oxygen_bond_angstrom": 2.141, "share_of_its_oxygens_on_Si": 0.1, "share_of_its_oxygens_on_Hf": 0.7}, "Tm": {"effective_coordination_number": 4.63, "oxygen_bond_angstrom": 2.199, "share_of_its_oxygens_on_Si": 0.3, "share_of_its_oxygens_on_Hf": 0.57}}, "Si_O_Si_bridges": 41, "oxygens_on_one_Si": 14, "O_O_bonds": 0}, "structure_from_the_learned_potentials": {"cell_angstrom": [10.5, 10.5, 29.0], "elements": "O O Si O O O O Si O O O Si O O O Si O Si Si O O O O O O O Si O Si Si O O O Si O O Si O Si O Si O O O O Si O O Si O Si O O O O Si O O Si O O Si Si O O Si Si O Si Si O O O O Hf O O O O O O O O O Hf Hf O Hf Hf O O Hf O Hf O O O Hf O Hf Hf O O O O O O Hf Hf O O O Hf Hf O O Hf O Hf O O Hf O O O Hf O O O O Hf Hf O Hf O O O Hf O O O O Hf Hf Tm O O O Tm Tm In O O O Tm O In O O O Tm O Tm O", "tags": "10001001100001100100101100100110101011111001100111110011100001001111001122121112221222121112211211212121222122111212121122221221111222112111212111111111111111111111", "positions_angstrom": [[6.405, 8.997, 9.897], [10.329, 9.98, 5.437], [3.38, 1.358, 6.14], [6.757, 5.049, 8.334], [0.586, 9.288, 10.022], [6.169, 8.656, 5.636], [4.841, 9.188, 7.819], [3.445, 8.754, 11.759], [8.037, 5.768, 17.447], [3.032, 5.545, 5.212], [8.821, 7.913, 5.513], [7.364, 7.682, 6.18], [7.902, 3.769, 6.365], [8.518, 7.381, 10.21], [3.052, 2.034, 10.311], [0.332, 0.782, 6.255], [10.494, 8.426, 7.545], [4.163, 2.055, 9.149], [10.331, 9.633, 8.634], [9.469, 2.91, 8.361], [4.884, 5.884, 10.205], [4.723, 3.605, 8.961], [8.47, 5.608, 12.858], [5.188, 0.817, 9.502], [10.488, 4.592, 6.657], [1.016, 7.548, 5.246], [10.213, 3.571, 9.645], [3.54, 8.05, 5.874], [9.413, 3.357, 6.8], [7.422, 6.931, 16.532], [9.457, 4.434, 10.734], [0.295, 0.471, 7.859], [0.419, 2.252, 10.214], [10.304, 8.426, 5.915], [7.585, 8.365, 17.386], [1.853, 0.997, 5.819], [0.608, 9.683, 11.611], [6.034, 6.117, 12.572], [7.04, 4.866, 12.4], [9.755, 4.855, 15.269], [1.678, 1.998, 11.162], [9.912, 2.078, 5.933], [6.963, 6.157, 5.876], [6.957, 3.757, 13.547], [0.854, 4.687, 9.144], [3.625, 4.202, 5.978], [1.872, 6.428, 7.377], [1.403, 0.552, 11.814], [7.792, 8.442, 9.25], [1.8, 8.625, 12.138], [5.803, 4.675, 9.598], [9.755, 9.47, 12.42], [3.558, 1.579, 7.747], [3.666, 2.724, 5.288], [6.75, 4.256, 10.899], [5.056, 9.688, 9.346], [3.79, 9.106, 10.225], [4.324, 0.111, 5.673], [2.386, 6.914, 5.893], [5.187, 4.408, 6.345], [7.48, 7.823, 7.78], [4.599, 5.901, 11.824], [4.714, 9.126, 6.218], [2.556, 3.998, 7.201], [4.149, 9.766, 12.748], [9.293, 6.039, 14.276], [5.982, 3.057, 14.631], [1.737, 3.036, 12.349], [6.7, 4.818, 6.722], [1.29, 4.928, 7.613], [0.041, 6.72, 13.487], [8.757, 9.742, 9.012], [6.4, 5.722, 23.724], [1.15, 8.476, 21.963], [4.652, 2.654, 17.546], [1.142, 5.748, 21.772], [3.305, 9.138, 15.376], [4.732, 1.074, 16.372], [6.422, 4.388, 20.21], [4.654, 8.478, 21.952], [4.653, 0.503, 21.767], [6.401, 0.472, 23.719], [0.314, 1.708, 19.391], [2.898, 5.723, 23.718], [9.903, 9.596, 22.261], [8.149, 1.759, 23.356], [0.589, 2.851, 16.9], [8.149, 7.008, 23.354], [0.738, 6.348, 19.745], [2.848, 4.6, 20.057], [0.416, 9.135, 15.087], [4.65, 1.76, 23.35], [4.649, 3.226, 21.961], [4.691, 0.311, 19.637], [2.164, 4.556, 14.573], [9.9, 8.161, 23.788], [5.883, 1.726, 18.876], [4.485, 0.094, 14.553], [6.398, 8.163, 23.776], [1.11, 4.682, 16.187], [4.65, 7.013, 23.345], [6.538, 10.008, 14.906], [6.398, 2.913, 23.785], [5.892, 6.682, 16.064], [1.146, 3.224, 21.961], [9.897, 5.719, 23.724], [8.156, 8.473, 21.963], [7.882, 8.359, 19.436], [9.896, 4.342, 22.254], [9.897, 2.911, 23.781], [0.912, 5.203, 18.158], [8.42, 3.248, 18.579], [8.169, 5.081, 19.374], [2.897, 4.344, 22.254], [9.612, 9.721, 20.033], [2.904, 8.162, 23.775], [4.233, 5.641, 16.515], [9.904, 0.47, 23.733], [1.016, 10.28, 19.459], [2.923, 3.916, 17.186], [2.898, 2.912, 23.781], [2.903, 9.595, 22.25], [8.156, 0.497, 21.776], [4.651, 5.748, 21.768], [2.901, 9.905, 20.149], [1.148, 1.759, 23.353], [2.905, 0.471, 23.718], [1.555, 10.329, 17.562], [6.554, 9.806, 20.128], [6.578, 6.884, 19.636], [4.87, 5.642, 19.642], [6.4, 4.344, 22.255], [8.147, 3.219, 21.961], [1.147, 7.01, 23.352], [3.256, 1.926, 18.893], [8.386, 7.146, 15.132], [8.148, 5.747, 21.772], [1.614, 3.228, 18.848], [2.676, 1.374, 14.592], [1.378, 8.075, 19.036], [1.146, 0.501, 21.772], [9.337, 6.961, 19.589], [6.407, 9.595, 22.25], [3.185, 3.204, 13.658], [8.42, 1.415, 19.649], [5.287, 4.57, 17.938], [8.223, 0.629, 17.717], [5.068, 2.008, 13.764], [8.955, 9.662, 14.409], [9.851, 6.349, 11.31], [6.462, 10.336, 16.961], [4.033, 4.515, 12.353], [2.402, 6.623, 16.093], [6.832, 2.627, 15.912], [1.834, 7.851, 14.365], [4.789, 9.567, 18.096], [1.089, 0.629, 15.692], [3.708, 7.197, 12.208], [3.968, 6.747, 18.24], [4.768, 4.009, 15.229], [8.825, 2.455, 16.608], [10.022, 4.544, 20.194], [2.947, 8.56, 17.497], [9.593, 1.01, 15.159]]}, "structure_after_r2SCAN": {"cell_angstrom": [10.5, 10.5, 29.0], "elements": "O O Si O O O O Si O O O Si O O O Si O Si Si O O O O O O O Si O Si Si O O O Si O O Si O Si O Si O O O O Si O O Si O Si O O O O Si O O Si O O Si Si O O Si Si O Si Si O O O O Hf O O O O O O O O O Hf Hf O Hf Hf O O Hf O Hf O O O Hf O Hf Hf O O O O O O Hf Hf O O O Hf Hf O O Hf O Hf O O Hf O O O Hf O O O O Hf Hf O Hf O O O Hf O O O O Hf Hf Tm O O O Tm Tm In O O O Tm O In O O O Tm O Tm O", "tags": "10001001100001100100101100100110101011111001100111110011100001001111001122121112221222121112211211212121222122111212121122221221111222112111212111111111111111111111", "positions_angstrom": [[6.426, 8.984, 9.904], [10.329, 9.98, 5.437], [3.38, 1.358, 6.14], [6.757, 5.049, 8.334], [0.65, 9.28, 9.976], [6.169, 8.656, 5.636], [4.841, 9.188, 7.819], [3.518, 8.732, 11.697], [8.141, 5.733, 17.285], [3.032, 5.545, 5.212], [8.821, 7.913, 5.513], [7.364, 7.682, 6.18], [7.902, 3.769, 6.365], [8.551, 7.343, 10.17], [3.081, 1.995, 10.314], [0.332, 0.782, 6.255], [10.494, 8.426, 7.545], [4.184, 2.045, 9.146], [10.331, 9.633, 8.634], [9.469, 2.91, 8.361], [4.944, 5.921, 10.158], [4.723, 3.605, 8.961], [8.57, 5.647, 12.768], [5.223, 0.814, 9.481], [10.488, 4.592, 6.657], [1.016, 7.548, 5.246], [10.214, 3.559, 9.646], [3.54, 8.05, 5.874], [9.413, 3.357, 6.8], [7.535, 6.917, 16.394], [9.458, 4.416, 10.735], [0.295, 0.471, 7.859], [0.455, 2.26, 10.201], [10.304, 8.426, 5.915], [7.715, 8.342, 17.248], [1.853, 0.997, 5.819], [0.675, 9.662, 11.564], [6.12, 6.116, 12.528], [7.15, 4.882, 12.327], [9.889, 4.815, 15.137], [1.703, 1.998, 11.162], [9.912, 2.078, 5.933], [6.963, 6.157, 5.876], [7.122, 3.761, 13.468], [0.84, 4.706, 9.146], [3.625, 4.202, 5.978], [1.872, 6.428, 7.377], [1.406, 0.555, 11.813], [7.807, 8.425, 9.251], [1.881, 8.622, 12.069], [5.815, 4.666, 9.585], [9.815, 9.381, 12.332], [3.558, 1.579, 7.747], [3.666, 2.724, 5.288], [6.786, 4.247, 10.857], [5.089, 9.686, 9.332], [3.807, 9.079, 10.159], [4.324, 0.111, 5.673], [2.386, 6.914, 5.893], [5.187, 4.408, 6.345], [7.48, 7.823, 7.78], [4.688, 5.9, 11.778], [4.714, 9.126, 6.218], [2.556, 3.998, 7.201], [4.26, 9.754, 12.637], [9.421, 6.019, 14.169], [6.134, 3.02, 14.512], [1.802, 3.05, 12.336], [6.7, 4.818, 6.722], [1.29, 4.928, 7.613], [0.182, 6.685, 13.398], [8.768, 9.733, 9.033], [6.527, 5.733, 23.568], [1.276, 8.487, 21.807], [4.852, 2.662, 17.393], [1.268, 5.759, 21.616], [3.44, 9.127, 15.264], [4.874, 1.071, 16.235], [6.554, 4.375, 20.053], [4.78, 8.488, 21.795], [4.779, 0.513, 21.61], [6.527, 0.482, 23.563], [0.49, 1.701, 19.212], [3.024, 5.734, 23.561], [10.029, 9.606, 22.104], [8.275, 1.77, 23.2], [0.778, 2.819, 16.709], [8.275, 7.018, 23.197], [0.883, 6.308, 19.579], [2.962, 4.603, 19.906], [0.535, 9.142, 14.963], [4.776, 1.771, 23.194], [4.775, 3.237, 21.805], [4.823, 0.313, 19.482], [2.412, 4.611, 14.484], [10.026, 8.171, 23.632], [6.079, 1.697, 18.716], [4.626, 0.064, 14.447], [6.524, 8.174, 23.619], [1.267, 4.679, 16.047], [4.776, 7.023, 23.189], [6.668, 9.983, 14.778], [6.524, 2.924, 23.628], [6.013, 6.672, 15.904], [1.272, 3.234, 21.804], [10.024, 5.729, 23.568], [8.282, 8.483, 21.807], [8.034, 8.341, 19.299], [10.022, 4.353, 22.097], [10.023, 2.922, 23.625], [1.049, 5.159, 18.0], [8.576, 3.233, 18.435], [8.301, 5.063, 19.209], [3.023, 4.355, 22.097], [9.727, 9.723, 19.877], [3.03, 8.173, 23.618], [4.349, 5.625, 16.37], [10.03, 0.481, 23.576], [1.134, 10.261, 19.305], [3.09, 3.906, 17.033], [3.024, 2.923, 23.624], [3.029, 9.606, 22.093], [8.282, 0.508, 21.619], [4.778, 5.758, 21.612], [3.035, 9.898, 19.978], [1.275, 1.77, 23.196], [3.031, 0.482, 23.561], [1.697, 10.325, 17.419], [6.7, 9.818, 19.971], [6.712, 6.882, 19.492], [5.019, 5.644, 19.489], [6.526, 4.355, 22.099], [8.273, 3.23, 21.804], [1.273, 7.02, 23.196], [3.462, 1.936, 18.751], [8.528, 7.133, 15.02], [8.274, 5.758, 21.615], [1.788, 3.187, 18.676], [2.83, 1.352, 14.467], [1.486, 8.061, 18.896], [1.272, 0.511, 21.615], [9.476, 6.944, 19.394], [6.533, 9.606, 22.094], [3.337, 3.182, 13.568], [8.462, 1.383, 19.48], [5.438, 4.587, 17.782], [8.4, 0.616, 17.53], [5.229, 1.984, 13.626], [9.03, 9.653, 14.316], [9.985, 6.354, 11.208], [6.61, 10.328, 16.838], [4.14, 4.486, 12.237], [2.496, 6.634, 16.019], [6.97, 2.591, 15.802], [1.959, 7.834, 14.274], [4.932, 9.566, 17.954], [1.212, 0.63, 15.555], [3.772, 7.179, 12.175], [4.112, 6.738, 18.094], [4.927, 3.968, 15.114], [8.999, 2.475, 16.445], [10.148, 4.553, 20.048], [3.084, 8.546, 17.39], [9.72, 1.02, 14.987]]}, "notes_on_the_results": {"known_limit": "Where our DFT code holds a lanthanide's 4f shell in the core, it uses pslibrary's PAW files with an added f projector. That projector was set by agreement with VASP, so a repeat in VASP isn't wholly independent. "}, "run_times": ["melt and quench of 2 cells with the learned potential PET-MAD, 64 runs (164 atoms): 2,062 to 6,628 s each on 4 vCPUs (AMD EPYC, Intel Xeon).", "r²SCAN relaxation in our DFT code, 128 runs (164 atoms): 166 to 1,168 s each on 16 vCPUs (AMD EPYC, Intel Xeon).", "HSE06 single point in our DFT code, 4 runs (164 atoms): 522 to 1,091 s each on 16 vCPUs (AMD EPYC, Intel Xeon)."]}